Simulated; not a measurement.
{"subject": "AlSb with Si on 6.25% of the Al sites (1.1×10²¹ cm⁻³)", "series": ["Dopants on 6.25% of the Al sites of AlSb (1.1×10²¹ cm⁻³)", "Si on Al in AlSb"], "host": {"name": "AlSb", "space_group": "F-43m", "conventional_vectors_ang": {"a": [6.158, 0.0, 0.0], "b": [0.0, 0.0, 6.158], "c": [0.0, -6.158, 0.0]}, "about": "Its lattice was relaxed beforehand in our DFT code, with r²SCAN+rVV10.", "conduction_edge_at": "0.88 of the way from Γ to X", "valence_edge_at": "Γ"}, "cell": {"about": "One neutral dopant in a periodic cell with the undoped lattice, so the dopants form an ordered array, all of them substitutional, with no pairs, clusters or compensating defects. It doesn't show whether so much can be dissolved, or how much of it would be active in a real sample. In particular, one neutral dopant can't form a negative DX centre by taking another's electron.", "formula": "Al15Sb16Si", "nearest_dopants_apart_ang": 10.7, "vectors_ang": [[-6.158, 6.158, 6.158], [6.158, -6.158, 6.158], [6.158, 6.158, -6.158]]}, "structure": {"method": "r²SCAN in VASP 6.6.1 (our patched build), on a k-mesh of 3×3×3, through Γ, with our own optimiser. PBEsol first relaxed 6 starts with no symmetry in a cell of 64 atoms: the dopant on its site, with its neighbours moved out or in, with a bond broken in either of two ways, and shaken. r²SCAN then relaxed the lowest few there, each with the symmetry that it nearly had, and the best once more with no symmetry and a bond stretched. The lowest, and up to three others that might be lower at this concentration, were then relaxed in this cell. A form with less symmetry is taken only if it's lower by about 0.03 eV. In r²SCAN, a dopant whose valence differs from the replaced atom's began with a moment, and unless one is given lost it, or was lower without it. A hybrid's own relaxation, which wasn't run, might trap a carrier that this leaves free.", "site": "Al site, beside 4 Sb", "point_group": "-43m", "keeps_the_site's_symmetry": true, "dopant's_move_ang": 0.0, "bonds_ang": ["Sb 2.663", "Sb 2.663", "Sb 2.663", "Sb 2.663"], "the_replaced_atom's_bonds_ang": ["Sb 2.667", "Sb 2.667", "Sb 2.667", "Sb 2.667"], "atoms_near_the_dopant_ang": ["Si 0.000 0.000 0.000", "Sb 1.537 -1.537 -1.537", "Sb -1.537 -1.537 1.537", "Sb -1.537 1.537 -1.537", "Sb 1.537 1.537 1.537"]}, "lattice_strain": {"method": "r²SCAN in VASP 6.6.1 (our patched build): the doped cell's stress, less the undoped cell's and corrected for the plane waves' cutoff and the forces left on its atoms, over the host's stiffness. This is the strain that would free the cell, to first order, averaged over the dopant's orientations. It includes the free carriers' own effect. The bands below are at the undoped lattice, and the gap's further change is the undoped host's under this strain, in r²SCAN.", "known_error": "Against measured lattices, for 17 dopants in Si, Ge, diamond, GaAs, GaSb and two oxides, the median error in the strain over the dopants' density was 0.25 Å³, or 9%, with every sign right, which passed our check. In those oxides, Nb's in SrTiO₃ was 1% too large, and Sn's in In₂O₃ 37% too small. It has no layered host.", "mean_linear_strain_percent": -0.036, "linear_strain_over_the_dopants'_density_ang3": -0.34, "gap's_further_change_eV": -0.001}, "bands": {"method": "Each method is a self-consistent run in VASP 6.6.1 (our patched build) on the structure above, with a Gaussian smearing of 0.08 eV and no spin–orbit coupling. Our own script unfolds its orbitals by projecting them on the host's Bloch states. A doped cell's band edge is where most of the weight of the host's edge state has gone, so the dopant's own states may lie in the gap beyond it. Where the dopant splits degenerate states, an edge or valley is the mean of those that fold onto one k-point of the cell. Changes are from the same cell with no dopant, and an edge's own shift is against the mean potential at the cores of the host's atoms beyond the dopant's neighbours. A share on an atom is that of the weight within all the atoms' spheres. Carriers count as free where over half of their orbital (or 35%, if that gives a whole number of them) lies on the host's few states nearest the edge, or nearly all on its nearest dozen, and the edge itself holds some. Two filled orbitals that share one such state evenly count as one. The plane waves reach 330 eV, with the PAW files Al_GW, Sb_GW and Si_GW. Levels are from the doped cell's valence edge, and their ranges are over the k-points that were run. The dopant's own are the states with over a quarter of their weight on it, within the energies that were looked at. For these levels, an edge that isn't well defined is taken as the undoped cell's, aligned by the potential at the cores, or, in a cell with no free carriers or partly filled band, as its lowest empty level, if that is higher.", "known_error": "Which of a dopant's carriers are bound, and its own levels, weren't checked against measurements, and one dopant in a cell can't be a mixture of charge states. Mo on 6.25% of In₂O₃'s In sites has no free electrons here in HSE06, though measured Mo-doped films have 2 to 5×10²⁰ cm⁻³. In our tests on F in ZnO and Al in Si, a cutoff of 620 eV with finer grids moved the meta-GGAs' change of gap, Fermi level and mass by at most 1%. For Al in 54 atoms of Si, a finer k-mesh moved HSE06's by 3%, 1% and under 1%. The array's shape matters. For 147 dopants in two shapes of cell, scaled to one concentration, r²SCAN's change of gap differed by a median of 0.012 eV (28% of it), and for one in ten by over 0.04 eV, or more than its own size.", "HSE06, a screened hybrid": {"k_mesh": "2×2×2, shifted off Γ", "spin": "It was started with a moment, and the array's moments are all parallel. An edge's level is the two spins' mean.", "outcome": "The dopant mixes so strongly with the host's conduction band that its electrons are neither clearly free nor clearly bound, so they are given no number, Fermi level or mass.", "moment_bohr_magnetons": {"in_the_dopant's_sphere": 0.02, "in_its_neighbours'": 0.05}, "undoped_gap_eV": 1.738, "conduction_edge": {"note": "It isn't well defined, since the dopant spreads its weight over levels that lie well apart.", "split_in_the_minority_spin_between": [{"shift_eV": -0.208, "weight_percent": 53}, {"shift_eV": 0.073, "weight_percent": 45}]}, "valence_edge": {"shift_eV": -0.046, "weight_kept_percent": 99, "on_the_dopant_percent": 0.7, "minority_spin_over_majority_eV": 0.004}, "next_valleys": [{"band": "conduction", "at": "L", "from_the_edge_when_undoped_eV": 0.191, "change_eV": null}, {"band": "conduction", "at": "Γ", "from_the_edge_when_undoped_eV": 0.524, "change_eV": null}], "impurity_bands_in_the_gap": [{"spin": "majority", "range_at_its_few_k_points_eV": [1.14, 1.72], "on_the_dopant_percent": 16, "on_its_neighbours_percent": 38, "can_hold_electrons": 1}, {"spin": "minority", "range_at_its_few_k_points_eV": [1.23, 1.8], "on_the_dopant_percent": 15, "on_its_neighbours_percent": 35, "can_hold_electrons": 1}], "energies_looked_at_eV": [-1.0, 3.2], "notes": ["Its k-mesh is too coarse to give a wide band's mean level or filling, and may part one such band into several entries."]}, "r²SCAN, a meta-GGA": {"k_mesh": "6×6×6, shifted off Γ", "spin": "It was started with a moment, and lost it.", "outcome": "The dopant mixes so strongly with the host's conduction band that its electrons are neither clearly free nor clearly bound, so they are given no number, Fermi level or mass.", "undoped_gap_eV": 1.469, "conduction_edge": {"note": "It isn't well defined, since the dopant spreads its weight over levels that lie well apart.", "split_between": [{"shift_eV": -0.205, "weight_percent": 54}, {"shift_eV": 0.064, "weight_percent": 43}]}, "valence_edge": {"shift_eV": -0.046, "weight_kept_percent": 99, "on_the_dopant_percent": 0.7}, "next_valleys": [{"band": "conduction", "at": "L", "from_the_edge_when_undoped_eV": 0.229, "change_eV": null}, {"band": "conduction", "at": "Γ", "from_the_edge_when_undoped_eV": 0.626, "change_eV": null}], "impurity_bands_in_the_gap": [{"mean_eV": 1.44, "range_eV": [0.99, 1.6], "filled_percent": 50, "on_the_dopant_percent": 18, "on_its_neighbours_percent": 42, "can_hold_electrons": 2}], "energies_looked_at_eV": [-1.2, 2.9], "notes": ["It may also have a state with a moment, as another method does. Their energies weren't compared."]}, "TASK, a meta-GGA made for band gaps": {"k_mesh": "6×6×6, shifted off Γ", "spin": "It was started with a moment, and the array's moments are all parallel. An edge's level is the two spins' mean.", "outcome": "It gives no free carriers to the host's bands. The Fermi level lies in a partly filled band of the dopant's own making.", "moment_bohr_magnetons": {"cell": 0.82, "in_the_dopant's_sphere": 0.13, "in_its_neighbours'": 0.21}, "undoped_gap_eV": 2.083, "conduction_edge": {"note": "It isn't well defined, since the dopant spreads its weight over levels that lie well apart.", "split_in_the_minority_spin_between": [{"shift_eV": -0.181, "weight_percent": 56}, {"shift_eV": 0.083, "weight_percent": 40}]}, "valence_edge": {"shift_eV": -0.038, "weight_kept_percent": 99, "on_the_dopant_percent": 0.7, "minority_spin_over_majority_eV": 0.022}, "next_valleys": [{"band": "conduction", "at": "L", "from_the_edge_when_undoped_eV": 0.373, "change_eV": null}, {"band": "conduction", "at": "Γ", "from_the_edge_when_undoped_eV": 0.956, "change_eV": null}], "impurity_bands_in_the_gap": [{"spin": "majority", "mean_eV": 1.79, "range_eV": [1.37, 1.92], "filled_percent": 91, "on_the_dopant_percent": 20, "on_its_neighbours_percent": 48, "can_hold_electrons": 1}, {"spin": "minority", "mean_eV": 2.06, "range_eV": [1.66, 2.2], "filled_percent": 9, "on_the_dopant_percent": 20, "on_its_neighbours_percent": 44, "can_hold_electrons": 1}], "energies_looked_at_eV": [-1.1, 3.6]}, "LAK, a meta-GGA made for gaps and bonding": {"k_mesh": "6×6×6, shifted off Γ", "spin": "It was started with a moment, and the array's moments are all parallel. An edge's level is the two spins' mean.", "outcome": "The dopant mixes so strongly with the host's conduction band that its electrons are neither clearly free nor clearly bound, so they are given no number, Fermi level or mass.", "moment_bohr_magnetons": {"in_the_dopant's_sphere": 0.07, "in_its_neighbours'": 0.16}, "undoped_gap_eV": 1.645, "conduction_edge": {"note": "It isn't well defined, since the dopant spreads its weight over levels that lie well apart.", "split_in_the_majority_spin_between": [{"shift_eV": -0.278, "weight_percent": 40}, {"shift_eV": 0.041, "weight_percent": 57}]}, "valence_edge": {"shift_eV": -0.05, "weight_kept_percent": 99, "on_the_dopant_percent": 0.8, "minority_spin_over_majority_eV": 0.013}, "next_valleys": [{"band": "conduction", "at": "L", "from_the_edge_when_undoped_eV": 0.216, "change_eV": null}, {"band": "conduction", "at": "Γ", "from_the_edge_when_undoped_eV": 0.706, "change_eV": null}], "impurity_bands_in_the_gap": [{"spin": "majority", "mean_eV": 1.54, "range_eV": [1.09, 1.68], "filled_percent": 79, "on_the_dopant_percent": 18, "on_its_neighbours_percent": 45, "can_hold_electrons": 1}], "energies_looked_at_eV": [-1.0, 3.1]}}, "run_times": ["PBEsol relaxation of a doped cell in VASP, 6 runs (64 atoms): 258 to 542 s each on 8 vCPUs (AMD EPYC, Intel Xeon).", "r²SCAN relaxation of a doped cell in VASP (64 atoms): 422 s on 16 vCPUs (Intel Xeon).", "r²SCAN relaxation of a doped cell in VASP (64 atoms): 1,220 s on 32 vCPUs (AMD EPYC).", "r²SCAN relaxation of a doped cell in VASP, 2 runs (32 atoms): 290 to 351 s each on 8 vCPUs (AMD EPYC).", "r²SCAN bands of the doped cell in VASP, 2 runs (32 atoms): 360 to 661 s each on 16 vCPUs (AMD EPYC).", "r²SCAN stress of the doped cell in VASP (32 atoms): 962 s on 16 vCPUs (AMD EPYC).", "r²SCAN stress of the undoped cell in VASP (32 atoms): 611 s on 8 vCPUs (AMD EPYC).", "r²SCAN bands of the undoped cell in VASP (32 atoms): 301 s on 16 vCPUs (AMD EPYC).", "r²SCAN bands of the undoped cell with carriers in a uniform background in VASP (32 atoms): 332 s on 16 vCPUs (Intel Xeon).", "TASK bands of the doped cell in VASP (32 atoms): 590 s on 16 vCPUs (Intel Xeon).", "TASK bands of the undoped cell in VASP (32 atoms): 482 s on 16 vCPUs (Intel Xeon).", "LAK bands of the doped cell in VASP (32 atoms): 724 s on 16 vCPUs (Intel Xeon).", "LAK bands of the undoped cell in VASP (32 atoms): 456 s on 16 vCPUs (AMD EPYC).", "LAK bands of the undoped cell with carriers in a uniform background in VASP (32 atoms): 324 s on 16 vCPUs (Intel Xeon).", "HSE06 bands of the doped cell in VASP (32 atoms): 1,297 s on 32 vCPUs (AMD EPYC).", "HSE06 bands of the undoped cell in VASP (32 atoms): 445 s on 32 vCPUs (Intel Xeon).", "HSE06 bands of the undoped cell with carriers in a uniform background in VASP (32 atoms): 551 s on 32 vCPUs (AMD EPYC)."]}